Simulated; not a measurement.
{"formula": "LiAgO2", "space_group": "P4_2/mmc", "property": "relaxed structure and formation energy", "method": {"name": "r²SCAN", "program": "dft", "known_error": "On oxides and halides in our tests, it missed measured formation enthalpies by 0.07 eV per atom and volumes by 1% on average. Its competing phases and elements may have used any of our builds. Put on one zero, their energies agreed within 0.13 meV per atom in nine of ten, but about one magnetic run in fifty ended in another state."}, "notes": ["A learned potential took the relaxation's first steps, and DFT finished it. No distortion of lower symmetry was looked for, except any that an order of spins or orbitals brings, so the crystal may be unstable against one.", "The hull is built from a list of measured and predicted phases of these elements, in the same method. Most of those were relaxed by a learned potential and then loosely by DFT, which in a few left the potential's cell as it was.", "In our tests the cohesive energies of 22 transition metals missed by 0.4 eV per atom on average, and a compound carries its elements' errors in proportion.", "The formation energy is relative to bcc Li, fcc Ag and O₂ molecules.", "In our tests on oxides and fluorides of Cu or Ag that is beyond divalent, the gap in r²SCAN was typically 45 to 65% narrower than HSE06's, which may itself be too wide."], "values": {"formation_energy_eV_per_atom": -0.899, "energy_above_hull_meV_per_atom": 0, "cohesive_energy_eV_per_atom": 3.43, "band_gap_eV": 0.83, "gap_is_direct": false, "least_direct_gap_eV": 1.48, "density_g_per_cm3": 5.29, "volume_Å3_per_atom": 11.53, "magnetic_order": "none", "dimensions_of_bonding": 3, "is_polar": false, "nearest_neighbours_Å": {"Li–O": 1.91, "Ag–O": 2.01}, "neighbours": {"Li": "4 O at 1.91 Å [LiO₄ tetrahedron]", "Ag": "4 O at 2.01 Å and 4 Ag at 3.07 Å [AgO₄ square, angles 80 to 100°]", "O": "2 Li at 1.91 Å and 2 Ag at 2.01 Å"}, "shortest_distances_of_other_pairs_Å": {"Li–Li": 3.07, "Li–Ag": 3.27}, "lowest_mixture_of_other_formulas": [{"formula": "Li3AgO3", "space_group": "P4_2/mnm", "share_of_atoms": 0.583, "formation_energy_eV_per_atom": -1.434, "structure_is_by_analogy": true}, {"formula": "AgO", "space_group": "P2_1/c", "share_of_atoms": 0.333, "formation_energy_eV_per_atom": -0.156, "structure_is_from": "the Materials Project"}, {"formula": "O2", "space_group": "C2/m", "share_of_atoms": 0.083, "formation_energy_eV_per_atom": -0.028, "structure_is_from": "the Materials Project"}], "energy_above_that_mixture_meV_per_atom": -8}, "structure": {"cell": {"a": 3.073, "c": 9.768}, "sites": [["Li", "2e", 0, 0, 0.25], ["Ag", "2b", 0.5, 0.5, 0], ["O", "4i", 0, 0.5, 0.133]], "relaxed_in": "r²SCAN", "before_relaxation": {"source": "a calculated one from the Open Quantum Materials Database", "space_group": "P4_2/mmc", "cell": {"a": 3.102, "c": 9.807}, "sites": [["Li", "2e", 0, 0, 0.25], ["Ag", "2b", 0.5, 0.5, 0], ["O", "4i", 0, 0.5, 0.1344]]}}, "notes_on_the_results": {"notes": ["Through its 4 O, Li shares corners with 4 Li (Li–O–Li 107°) and 8 Ag. Through its 4 O, Ag shares edges with 2 Ag, and corners with 8 Li.", "Another structure of this formula, one from the Materials Project in space group P2_1/c, lies 24 meV per atom above the crystal.", "The relaxed crystal is itself among the listed phases, one from OQMD.", "No lower state came from starting with parallel or opposed spins.", "The band gap is indirect, from X to a point near k = (0.28, 0.28, 0). The least direct gap lies at R. Here k is in the reciprocal axes of the conventional cell."]}, "run_times": {"relaxation_and_ground_state": ["The learned potential PET-MAD, first guess at the structure, which DFT may not use (8 atoms): 12 s on 4 vCPUs (Intel Xeon).", "r²SCAN single point, 5 runs: from 5 s (8 atoms, 128 k-points, light settings) to 14 s (8 atoms, 400 k-points) on 4 vCPUs (Intel Xeon), summing to 44 s.", "r²SCAN relaxation (8 atoms, 196 k-points, 5 steps): 11 s on 4 vCPUs (Intel Xeon).", "r²SCAN single point with band energies, 3 runs (8 atoms, 256 k-points): from 7 s (bands at 7 k-points) to 20 s (bands at 127 k-points) on 4 vCPUs (Intel Xeon), summing to 35 s.", "Together these used 6.8 vCPU-minutes."]}}